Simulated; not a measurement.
{"material": "amorphous SiO₂/largely crystalline HfO₂ with an oxide layer of 50% Ga and 50% In", "family": "dipole layers between amorphous silica and largely crystalline hafnia", "design": {"dopant": "Ga", "codopant": "In", "share": 50}, "added_cations_1e14_per_cm2": {"Ga": 3.63, "In": 3.63}, "method": "Learned potentials made this structure. NEP89 quenched the two films, and PET-MAD relaxed them, and then, with every mass set to 25 u, melted the middle of the stack at 5000 K, held it at 3200 K for 4.5 ps, cooled it to 1400 K in 9 ps and then to 100 K, and relaxed it. r²SCAN at 500 eV (PAW, Γ point, dipole correction) then relaxed it for up to 12 steps, towards 0.12 eV/Å. Atoms tagged 0 stayed where the potentials put them, and those tagged 2 moved as one body. The undoped stacks' and crystalline oxides' values were calculated beforehand in the DFT code, with the same PAW files. A threshold shift is the vacuum step of a blank, which is the same stack with a layer of HfO₂, less this stack's.", "check_against_measurements": "This method missed its check: for six elements, differences between mean shifts were 0.32 V off, where 0.25 was allowed and predicting no change gives 0.44. That supports a large change's direction, and not its size. The other quantities are unchecked. No measured shift was compared for Ga. No measured shift was compared for In.", "limits": "There is no silicon channel, gate metal or fixed charge, and the layer was put at the interface by hand. The potentials have no explicit long-range electrostatics. PET-MAD's energies favour large dipoles more than r²SCAN's do, so it probably exaggerates differences between layers. The slab's free faces can set its gap. The melt's height is fixed by an assumed volume for each oxide, which the added thickness mostly repeats.", "note": "This is one small glass. Its step scatters from glass to glass by 0.6 to 1.2 V, depending on the layer, so only the mean of many is a prediction. A state's shares are as the DFT code divides it among the atoms, and another division would give other shares.", "zero_of_the_shifts": "The blank only adds HfO₂ to HfO₂, which should shift nothing, yet its vacuum step lies 0.26 ± 0.05 V from that of the stack with no layer, for an unknown cause. So the zero of these shifts is unsure by about that much, and those from the blank were mostly more negative than the measured ones. This layer's mean shift is negative from the blank and positive from the stack with no layer, so the calculation doesn't show which way it moves a threshold.", "threshold_shift_of_all_cells_V": {"mean": -0.091, "standard_error": 0.069, "cells": 128, "mean_from_the_stack_with_no_layer": 0.173}, "r2SCAN": {"vacuum_step_hafnia_less_silica_eV": 1.072, "slab_gap_eV": 2.684, "highest_filled_state_shares": {"O": 0.95, "Si": 0.0, "Hf": 0.05, "Ga": 0.0, "In": 0.0}, "lowest_empty_state_shares": {"O": 0.63, "Si": 0.32, "Hf": 0.0, "Ga": 0.01, "In": 0.04}, "threshold_shift_V": -2.933, "largest_force_left_eV_per_angstrom": 0.117, "dopants": {"Ga": {"effective_coordination_number": 3.85, "oxygen_bond_angstrom": 1.826, "share_of_its_oxygens_on_Si": 0.4, "share_of_its_oxygens_on_Hf": 0.6}, "In": {"effective_coordination_number": 4.58, "oxygen_bond_angstrom": 2.129, "share_of_its_oxygens_on_Si": 0.5, "share_of_its_oxygens_on_Hf": 0.56}}, "Si_O_Si_bridges": 40, "oxygens_on_one_Si": 15, "O_O_bonds": 0}, "structure_from_the_learned_potentials": {"cell_angstrom": [10.5, 10.5, 29.0], "elements": "O O O O Si O Si O O O O O Si O O Si Si Si O Si Si O O O Si O Si O O Si O O O Si O O O O O Si Si O O Si O O O O O Si Si O O O O O O Si Si O Si O O O Si Si O O Si O O Si O Hf Hf O O O O O O O O O O O O Hf O O Hf Hf O O O Hf Hf O O Hf O Hf Hf O Hf Hf Hf Hf O O Hf O Hf O O O O O O O O O O Hf O O O O Hf Hf Hf Hf O O O O Hf O Hf O O Hf O O O O O O Ga O Ga O Ga O In O O In Ga O O In In O", "tags": "01001111001000010100011011110001001000001110110010001011111100011010110121211222221112211222122211121112112111222212111121112122211212222221211111111111111111111111", "positions_angstrom": [[7.958, 3.794, 7.781], [6.354, 8.792, 10.171], [5.118, 6.359, 5.481], [9.864, 5.05, 6.23], [2.908, 9.609, 9.764], [0.772, 2.815, 9.892], [2.845, 4.074, 11.254], [4.703, 10.125, 12.672], [9.252, 0.925, 7.932], [0.346, 1.408, 5.799], [2.408, 2.477, 11.833], [6.62, 9.999, 7.795], [1.799, 3.466, 8.743], [5.679, 4.941, 7.569], [5.818, 0.955, 5.622], [3.737, 1.268, 16.34], [1.825, 1.175, 6.477], [7.433, 8.177, 11.261], [1.164, 7.209, 6.688], [4.845, 2.131, 6.172], [5.746, 4.946, 5.937], [6.284, 3.739, 9.869], [5.721, 2.292, 12.039], [1.703, 10.051, 6.482], [1.261, 1.613, 10.885], [3.801, 7.755, 13.543], [7.845, 5.857, 12.924], [9.345, 5.696, 12.484], [5.318, 7.782, 7.81], [0.31, 5.913, 7.262], [3.46, 8.271, 6.136], [4.031, 8.76, 17.606], [8.858, 8.914, 8.961], [5.643, 9.071, 8.744], [3.109, 8.728, 11.097], [2.117, 8.838, 8.561], [7.311, 4.863, 5.472], [4.976, 3.59, 5.42], [1.847, 2.175, 7.765], [2.095, 8.552, 6.962], [9.507, 7.474, 9.572], [10.458, 0.832, 11.483], [8.143, 0.764, 10.241], [9.296, 1.217, 6.302], [6.968, 7.265, 12.52], [3.084, 3.861, 9.624], [4.357, 10.012, 9.062], [9.771, 6.56, 8.287], [8.176, 7.031, 10.365], [6.4, 3.652, 8.253], [5.002, 7.804, 6.21], [8.697, 2.614, 5.726], [0.251, 7.531, 10.545], [8.28, 0.032, 5.753], [10.456, 0.782, 14.78], [8.464, 1.266, 13.061], [6.751, 6.109, 17.307], [8.45, 10.444, 8.907], [8.868, 0.456, 11.74], [9.121, 3.068, 15.118], [6.719, 10.214, 6.157], [3.318, 1.574, 5.899], [5.481, 2.404, 7.682], [0.958, 7.381, 13.439], [9.029, 1.477, 14.639], [8.514, 4.124, 6.284], [2.154, 0.495, 10.132], [6.064, 8.851, 5.533], [5.841, 3.764, 11.459], [8.438, 9.364, 11.821], [1.253, 4.799, 7.994], [3.441, 9.12, 12.696], [6.305, 2.391, 21.756], [8.721, 8.955, 19.25], [7.77, 2.389, 23.149], [6.114, 7.996, 15.262], [9.222, 8.475, 15.004], [1.052, 5.892, 21.759], [1.053, 9.396, 21.756], [1.055, 2.395, 21.766], [9.028, 9.405, 21.558], [3.816, 7.645, 23.515], [10.183, 2.323, 17.755], [7.38, 2.665, 17.776], [1.65, 3.919, 16.23], [6.622, 4.137, 23.578], [3.779, 9.406, 21.559], [0.96, 0.849, 18.284], [9.256, 4.93, 17.131], [3.815, 4.143, 23.526], [5.192, 7.64, 22.049], [7.775, 5.888, 23.148], [7.721, 4.591, 19.48], [1.378, 7.644, 23.568], [9.031, 2.392, 21.566], [5.186, 0.642, 22.048], [6.182, 5.907, 19.192], [9.358, 7.472, 17.695], [7.901, 0.834, 15.618], [10.436, 0.645, 22.051], [5.081, 0.606, 19.846], [8.03, 7.528, 16.107], [3.855, 9.316, 19.47], [6.628, 7.64, 23.574], [2.761, 5.636, 19.526], [7.031, 0.782, 17.333], [7.775, 9.393, 23.145], [3.895, 2.39, 19.523], [10.355, 1.037, 19.966], [2.409, 3.702, 19.52], [2.525, 5.892, 23.145], [6.302, 9.391, 21.759], [2.523, 2.393, 23.153], [9.062, 4.144, 23.522], [0.988, 5.895, 18.529], [1.371, 0.642, 23.577], [5.031, 4.194, 19.921], [5.018, 7.564, 19.933], [2.632, 0.655, 19.375], [5.505, 4.371, 15.495], [9.062, 0.641, 23.523], [10.152, 4.069, 19.961], [8.053, 0.463, 19.044], [9.35, 5.818, 19.226], [6.619, 0.642, 23.574], [2.358, 7.906, 19.392], [3.813, 0.645, 23.522], [1.374, 4.146, 23.58], [10.44, 7.644, 22.046], [8.898, 2.547, 19.403], [0.975, 7.814, 17.914], [10.439, 4.141, 22.054], [10.218, 7.693, 19.962], [9.029, 5.894, 21.562], [9.067, 7.646, 23.515], [3.782, 5.889, 21.562], [2.524, 9.396, 23.143], [3.78, 2.397, 21.567], [5.187, 4.138, 22.053], [2.343, 0.601, 16.706], [6.303, 5.888, 21.763], [3.566, 4.258, 16.356], [3.368, 5.621, 14.866], [7.612, 5.908, 14.566], [1.738, 5.114, 11.67], [4.108, 2.473, 17.442], [7.191, 9.11, 17.382], [4.344, 4.441, 11.755], [5.403, 8.957, 16.57], [0.029, 9.63, 18.092], [10.4, 3.656, 16.45], [6.858, 4.701, 12.323], [2.335, 7.052, 14.547], [5.147, 0.368, 16.413], [5.325, 6.266, 14.465], [3.883, 5.531, 17.894], [7.676, 7.281, 19.631], [0.534, 9.323, 14.524], [0.465, 6.402, 12.002], [2.219, 9.926, 13.394], [3.733, 2.148, 14.97], [7.418, 4.25, 16.316], [4.172, 1.517, 13.084], [1.612, 7.978, 15.994]]}, "structure_after_r2SCAN": {"cell_angstrom": [10.5, 10.5, 29.0], "elements": "O O O O Si O Si O O O O O Si O O Si Si Si O Si Si O O O Si O Si O O Si O O O Si O O O O O Si Si O O Si O O O O O Si Si O O O O O O Si Si O Si O O O Si Si O O Si O O Si O Hf Hf O O O O O O O O O O O O Hf O O Hf Hf O O O Hf Hf O O Hf O Hf Hf O Hf Hf Hf Hf O O Hf O Hf O O O O O O O O O O Hf O O O O Hf Hf Hf Hf O O O O Hf O Hf O O Hf O O O O O O Ga O Ga O Ga O In O O In Ga O O In In O", "tags": "01001111001000010100011011110001001000001110110010001011111100011010110121211222221112211222122211121112112111222212111121112122211212222221211111111111111111111111", "positions_angstrom": [[7.958, 3.794, 7.781], [6.33, 8.732, 10.15], [5.118, 6.359, 5.481], [9.864, 5.05, 6.23], [2.908, 9.588, 9.758], [0.747, 2.795, 9.849], [2.854, 4.012, 11.234], [4.811, 9.917, 12.49], [9.252, 0.925, 7.932], [0.346, 1.408, 5.799], [2.36, 2.436, 11.778], [6.62, 9.999, 7.795], [1.799, 3.466, 8.743], [5.679, 4.941, 7.569], [5.818, 0.955, 5.622], [3.662, 1.001, 15.997], [1.825, 1.175, 6.477], [7.407, 8.074, 11.216], [1.164, 7.209, 6.688], [4.845, 2.131, 6.172], [5.746, 4.946, 5.937], [6.284, 3.729, 9.84], [5.618, 2.124, 11.819], [1.703, 10.051, 6.482], [1.207, 1.583, 10.851], [3.811, 7.602, 13.401], [7.893, 5.671, 12.793], [9.361, 5.536, 12.238], [5.318, 7.782, 7.81], [0.31, 5.913, 7.262], [3.46, 8.271, 6.136], [4.023, 8.491, 17.231], [8.858, 8.914, 8.961], [5.643, 9.071, 8.744], [3.105, 8.613, 11.005], [2.117, 8.838, 8.561], [7.311, 4.863, 5.472], [4.976, 3.59, 5.42], [1.847, 2.175, 7.765], [2.095, 8.552, 6.962], [9.489, 7.476, 9.554], [10.387, 0.791, 11.394], [8.062, 0.72, 10.205], [9.296, 1.217, 6.302], [6.974, 7.063, 12.4], [3.107, 3.803, 9.598], [4.357, 10.012, 9.062], [9.771, 6.56, 8.287], [8.141, 6.978, 10.255], [6.4, 3.652, 8.253], [5.002, 7.804, 6.21], [8.697, 2.614, 5.726], [0.237, 7.554, 10.505], [8.28, 0.032, 5.753], [10.362, 0.625, 14.512], [8.296, 1.155, 12.953], [6.732, 5.873, 16.991], [8.434, 10.43, 8.887], [8.804, 0.366, 11.68], [9.021, 2.882, 14.905], [6.719, 10.214, 6.157], [3.318, 1.574, 5.899], [5.481, 2.404, 7.682], [1.006, 7.35, 13.249], [8.907, 1.28, 14.518], [8.514, 4.124, 6.284], [2.133, 0.458, 10.131], [6.064, 8.851, 5.533], [5.815, 3.636, 11.412], [8.426, 9.258, 11.734], [1.253, 4.799, 7.994], [3.504, 8.976, 12.588], [6.331, 2.118, 21.381], [8.725, 8.722, 18.956], [7.796, 2.115, 22.774], [6.132, 7.749, 14.921], [9.233, 8.326, 14.721], [1.078, 5.618, 21.384], [1.078, 9.122, 21.381], [1.081, 2.121, 21.391], [9.054, 9.131, 21.183], [3.842, 7.372, 23.14], [10.159, 2.047, 17.416], [7.302, 2.424, 17.535], [1.605, 3.691, 15.864], [6.648, 3.863, 23.203], [3.805, 9.132, 21.185], [0.938, 0.59, 17.966], [9.237, 4.654, 16.914], [3.84, 3.87, 23.151], [5.218, 7.366, 21.674], [7.801, 5.615, 22.773], [7.719, 4.333, 19.164], [1.403, 7.371, 23.193], [9.056, 2.119, 21.192], [5.212, 0.368, 21.673], [6.193, 5.659, 18.877], [9.356, 7.216, 17.371], [7.824, 0.623, 15.514], [10.462, 0.371, 21.676], [5.152, 0.342, 19.35], [8.051, 7.356, 15.822], [3.869, 9.033, 19.09], [6.654, 7.366, 23.199], [2.757, 5.34, 19.174], [6.856, 0.548, 17.214], [7.801, 9.12, 22.77], [3.891, 2.129, 19.163], [10.361, 0.75, 19.619], [2.39, 3.41, 19.143], [2.55, 5.618, 22.77], [6.328, 9.117, 21.384], [2.549, 2.119, 22.778], [9.088, 3.87, 23.147], [0.992, 5.626, 18.188], [1.396, 0.368, 23.202], [5.02, 3.923, 19.546], [5.037, 7.307, 19.564], [2.657, 0.376, 18.995], [5.494, 4.126, 15.149], [9.088, 0.367, 23.148], [10.168, 3.797, 19.598], [8.034, 0.218, 18.778], [9.348, 5.555, 18.891], [6.645, 0.368, 23.199], [2.383, 7.633, 19.081], [3.838, 0.371, 23.147], [1.4, 3.872, 23.205], [10.466, 7.371, 21.671], [8.883, 2.318, 19.068], [0.957, 7.559, 17.674], [10.464, 3.868, 21.679], [10.254, 7.452, 19.595], [9.055, 5.621, 21.187], [9.092, 7.372, 23.14], [3.808, 5.616, 21.187], [2.549, 9.123, 22.768], [3.805, 2.123, 21.192], [5.213, 3.864, 21.678], [2.257, 0.328, 16.307], [6.329, 5.614, 21.388], [3.521, 3.976, 15.995], [3.323, 5.378, 14.533], [7.743, 5.696, 14.414], [1.75, 5.079, 11.544], [4.06, 2.19, 17.096], [7.135, 8.89, 17.077], [4.354, 4.372, 11.737], [5.39, 8.736, 16.189], [0.002, 9.388, 17.738], [10.377, 3.43, 16.184], [6.879, 4.499, 12.275], [2.345, 6.87, 14.36], [5.061, 0.114, 15.997], [5.317, 6.015, 14.229], [3.841, 5.243, 17.521], [7.696, 7.032, 19.301], [0.591, 9.22, 14.423], [0.459, 6.337, 11.885], [2.341, 9.887, 13.273], [3.644, 1.979, 14.687], [7.39, 4.012, 16.07], [4.11, 1.268, 12.867], [1.622, 7.801, 15.768]]}, "run_times": ["melt and quench of 2 cells with the learned potential PET-MAD, 64 runs (164 atoms): 2,065 to 4,685 s each on 4 vCPUs (AMD EPYC, Intel Xeon).", "r²SCAN relaxation, 128 runs (164 atoms): 97 to 764 s each on 16 vCPUs (AMD EPYC, Intel Xeon).", "HSE06 single point, 4 runs (164 atoms): 404 to 773 s each on 16 vCPUs (AMD EPYC, Intel Xeon)."]}